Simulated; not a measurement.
{"formula": "Sr2IrIn", "space_group": "Amm2", "property": "orbital make-up of the electronic states", "method": {"name": "r²SCAN, with Löwdin's projections of the states", "program": "our DFT code", "known_error": "In our tests on 61 crystals, our DFT code and VASP agreed within 0.05 eV on a centre and 1 point on a share nine times in ten, but another choice of orbitals often changes a share by 10 to 60% of itself, and typically moves a centre by 0.1 eV, or by 0.3 for an early metal's d and 0.7 for a metal's p."}, "notes": ["Our DFT code projects the states on free atoms' orbitals, made orthogonal by Löwdin's method, and our own script averages over energy, so counts and shares are approximate.", "A shell's centre is the mean energy of the middle 80% of its filled states, over all its element's atoms, and its marks are the means around their 10% and 90% points. Its count includes its share of the bonds, so a formally empty shell has one too.", "Energies are from the Fermi level, and states are counted down to −12 eV, or −17 for In 5s and In 5p. A shell may have gaps between its marks, so its centre is a mean and needn't be a level. Weight in a distant band can pull a mark far out, and the centre too.", "Densities of states are of both spins, and are converged to about 5%, except beside narrow peaks and in dips. Those at the Fermi level are averaged over about 0.1 eV, so beside a steep edge they take in its tail.", "The rest of the states lies in shells that aren't named, such as most elements' outer s, or in no orbital, as between the atoms. Most metals' empty p shells aren't projected on, so their neighbours' counts and shares take in part of that weight.", "The empty d shell of Sr is projected on for the shares, and not for the counts.", "The d shell of Sr is wide enough to take in part of the neighbours' states, so its weight at the Fermi level can be too high.", "These states are calculated without spin–orbit coupling, which would split In 5p and Ir 5d."], "structure": {"cell": {"a": 4.532, "b": 4.672, "c": 11.584}, "sites": [["Sr", "2a", 0, 0, 0], ["Sr", "2b", 0.5, 0, 0.2844], ["Ir", "2a", 0, 0, 0.703], ["In", "2b", 0.5, 0, 0.5851]], "relaxed_in": "r²SCAN", "starting_structure": "a calculated one from the Alexandria database"}, "values": {"filled_shells": {"Ir 5d": {"electrons_per_atom": 8.6, "centre_eV": -1.68, "lower_mark_eV": -2.5, "upper_mark_eV": -0.9}, "In 5s": {"electrons_per_atom": 1.6, "centre_eV": -5.72, "lower_mark_eV": -6.7, "upper_mark_eV": -1.9}, "In 5p": {"electrons_per_atom": 2.7, "centre_eV": -2.02, "lower_mark_eV": -3.4, "upper_mark_eV": -0.3}}, "states_at_the_fermi_level_per_eV_per_atom": 0.47, "mean_states_per_eV_per_atom_in_ranges_from_the_fermi_level": {"−1.5 to 0 eV": 0.89, "−0.3 to 0 eV": 0.54, "0 to 0.3 eV": 0.56, "0 to 1.5 eV": 0.75}, "shares_at_the_fermi_level_percent": {"Sr 4d": 33, "In 5p": 29, "Ir 5d": 22, "In 5s": 1, "the rest": 16}, "states_at_the_fermi_level_per_eV_per_atom_of_its_element": {"Sr 4d": 0.31, "Ir 5d": 0.41, "In 5s": 0.027, "In 5p": 0.55}}, "ground_state": {"method": "r²SCAN", "program": "our DFT code", "energy_above_hull_meV_per_atom": 132, "magnetic_order": "none"}, "notes_on_the_results": {"notes": ["Within 1.5 eV of the Fermi level the density of states, per eV and atom and averaged over about 0.1 eV, is highest (2.31) at the lower end of that range. Within 1.5 eV of the Fermi level it is lowest (0.41) at −0.85 eV."]}, "run_times": {"this_property": ["Our DFT code, r²SCAN single point with density of states, 2 runs (4 atoms, 8×8×8 k-mesh, 15×15×15 k-mesh for the density of states): 18 to 19 s each on 16 vCPUs (AMD EPYC).", "Of these, the runs added for the analysis of the shells (methods run: r²SCAN) used 4.8 vCPU-minutes.", "Of these, the runs added for the analysis of the Fermi level (methods run: r²SCAN) used 5.1 vCPU-minutes.", "A calculation may also rest on runs that weren't added for it."]}}